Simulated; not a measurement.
{"material": "amorphous SiO₂/largely crystalline HfO₂ with an oxide layer of 50% Sr and 50% Ta", "family": "dipole layers between amorphous silica and largely crystalline hafnia", "design": {"dopant": "Ta", "codopant": "Sr", "share": 50}, "added_cations_1e14_per_cm2": {"Sr": 3.63, "Ta": 3.63}, "method": "Learned potentials made this structure. NEP89 quenched the two films, and PET-MAD relaxed them, and then, with every mass set to 25 u, melted the middle of the stack at 5000 K, held it at 3200 K for 4.5 ps, cooled it to 1400 K in 9 ps and then to 100 K, and relaxed it. r²SCAN in our DFT code at 500 eV (PAW, Γ point, dipole correction) then relaxed it for up to 12 steps, towards 0.12 eV/Å. Atoms tagged 0 stayed where the potentials put them, and those tagged 2 moved as one body. The undoped stacks' and crystalline oxides' values were calculated beforehand in our DFT code, with the same PAW files. A threshold shift is the vacuum step of a blank, which is the same stack with a layer of HfO₂, less this stack's.", "check_against_measurements": {"summary": "This method missed its check against measured shifts twice. At first, against the stack with no layer, only three of La, Al, Y, Mg and Sc had the right sign, where four were asked. The blank was brought in after that, and Ti, Ta, Sr and three lanthanides were tried, the last with Y standing in for them in the melt. Differences between layers were then 0.32 V off (root mean square), where 0.25 was allowed and predicting no change gives 0.44. Against the blank, ten of the 11 shifts were too negative, and two of the three measured as positive weren't reproduced. The most negative shift was about twice the largest reported for it, and for the four new elements with negative measured shifts, differences were no better than predicting none. So the check supports a large change's direction, and not its size. Most measured doses are unknown, and two values are inferred from abstracts. The other elements, and the gap, thickness and energy, are unchecked.", "properties": {"threshold shift": {"bar": "missed, with differences between layers 0.32 V off, where 0.25 was allowed and predicting no change gives 0.44, and two of three measured positive shifts not reproduced", "least_change_taken_as_resolved": "0.75 V"}}}, "limits": "There is no silicon channel, gate metal or fixed charge, and the layer was put at the interface by hand. The potentials have no explicit long-range electrostatics. PET-MAD's energies favour large dipoles more than r²SCAN's do, so it probably exaggerates differences between layers. The slab's free faces can set its gap. The melt's height is fixed by an assumed volume for each oxide, which the added thickness mostly repeats.", "zero_of_the_shifts": "The blank only adds HfO₂ to HfO₂, which should shift nothing, yet its vacuum step lies 0.26 ± 0.05 V from that of the stack with no layer, for an unknown cause. So the zero of these shifts is unsure by about that much, and those from the blank were mostly more negative than the measured ones.", "cells": 128, "threshold_shift_V": {"mean": -0.627, "standard_error": 0.074}, "added_thickness_angstrom": {"mean": 2.927, "standard_error": 0.024}, "slab_gap_r2SCAN_plus_HSE06_opening_eV": {"mean": 4.85, "standard_error": 0.044}, "energy_per_cation_from_crystalline_oxide_eV": {"mean": -0.667, "standard_error": 0.034}, "single_cells_shifts_V": [0.05, -1.44, 0.57, -0.93, -0.45, -0.51, -0.5, -0.24, 0.74, -1.61, -1.09, -2.6, -0.04, -1.51, -0.73, -1.01, -2.61, -0.06, 0.03, -0.95, -1.86, -0.01, -1.42, -0.52, -1.5, 0.46, -0.43, 0.62, 1.65, 0.67, -0.51, -1.51, -0.86, -0.76, -1.12, -0.16, -1.17, 0.08, -0.44, -1.15, -0.6, 1.54, -1.38, -1.44, -1.23, 1.05, -0.04, 0.17, 1.48, 0.49, -1.01, -0.79, -0.26, -0.36, 1.04, -0.92, -0.26, -2.37, -0.56, -0.77, -0.08, -2.21, -0.18, -2.21, 0.61, -0.97, -0.25, -0.61, -0.91, 0.09, -0.81, -0.25, -0.03, -0.91, -1.52, -0.86, -1.17, -1.41, -0.84, -0.82, -0.34, -1.22, -0.23, -0.35, -1.13, -0.43, -1.66, -0.48, -1.02, -1.61, -1.45, -0.25, 0.17, -0.6, -0.66, 0.66, -1.67, -0.53, 0.21, -1.49, -1.61, -1.07, -0.36, -0.06, 0.22, -0.95, -1.12, -1.25, -0.37, -1.18, -0.72, -0.02, -0.3, 0.39, -1.96, -0.14, -1.35, -2.52, -1.02, -1.2, -1.04, 0.99, 0.46, -1.19, -0.61, -1.31, 0.21, -0.71], "report": "Means over 128 cells, each ± its standard error. Of its oxygens, 41% also bind Si and 49% Hf. Its depths have a standard deviation of 1.9 Å.\nTa: effective coordination number 4.8, with Ta–O bonds of 1.93 Å. Of its oxygens, 24% also bind Si and 57% Hf. Its depths have a standard deviation of 1.5 Å.\nAgainst the stack with no layer, Si–O–Si bridges change by −0.3 ± 0.2 a cell, and oxygens on just one Si by +0.7 ± 0.4. Against the blank, whose HfO₂ itself opens about two bridges, they change by +1.8 ± 0.2 and −3.4 ± 0.4.\nThickness added to the stack with no layer: +2.93 ± 0.02 Å. The melt was held 2.88 Å taller, by an assumed 39.6 Å³ for each added cation with its oxygen, so this thickness mostly repeats an input.\nGap of the whole slab: 4.85 ± 0.04 eV, against 5.09 in the blank. It is r²SCAN's mean of 3.73 eV, plus the 1.12 eV that HSE06 adds in 4 of the cells.\nIn r²SCAN the highest filled state lies 95% on O, with 28% in the two unmelted outer layers. In r²SCAN the lowest empty state lies 41% on O, 34% on Ta, 19% on Hf, with 26% in the two unmelted outer layers. A state's shares are as our DFT code divides it among the atoms, and another division would give other shares.\nEnergy to take in a cation from SrO (space group 225, relaxed in r²SCAN in VASP) and Ta₂O₅ (space group 15, relaxed in r²SCAN in VASP): −0.67 ± 0.03 eV. It includes what the fast quench leaves in the glass.\nr²SCAN's root mean square force on the melted atoms was 0.23 eV/Å before it relaxed them. The largest force left in a cell has a median of 0.10 eV/Å, and is at most 2.03.", "run_times": ["melt and quench of 2 cells with the learned potential PET-MAD, 64 runs (166 atoms): 3,141 to 6,192 s each on 4 vCPUs (AMD EPYC).", "r²SCAN relaxation in our DFT code, 128 runs (166 atoms): 117 to 1,399 s each on 16 vCPUs (AMD EPYC, Intel Xeon).", "HSE06 single point in our DFT code, 4 runs (166 atoms): 472 to 750 s each on 16 vCPUs (AMD EPYC, Intel Xeon)."]}